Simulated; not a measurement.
{"formula": "AuSn4", "space_group": "Ccce", "property": "dilute substitutional solute", "of": {"solute": "Al"}, "method": {"name": "r²SCAN supercell, relaxed in a fixed cell and corrected for its strain", "program": "dft", "known_error": "In pure non-magnetic metals, plain r²SCAN missed 22 measured heats of solution by 0.13 eV on average and up to 0.5, 32 changes of volume by 0.6 Å³ and up to 3.8, with transition metals' the worst, and 18 bindings with a vacancy by 0.07 eV and up to 0.2, and all three heats at saturation were 0.3 to 0.7 eV too high; no compound was checked."}, "notes": ["One atom of Al took the place of one of Sn or Au in a supercell of 60 atoms that repeats every 11.9 Å, and the atoms were relaxed in the fixed cell. Each of two unlike sites was calculated.", "The values leave out spin–orbit coupling.", "The remaining notes are on the crystal's structure and ground state.", "r²SCAN puts grey tin, the reference for Sn, about 0.1 eV per atom too far below white tin, the metal (against the real difference in Mehl et al., arXiv:2010.07168). So a metal's formation energy can be about 0.1 eV too high for each Sn atom, as our fit to measured intermetallics also finds, with a wide scatter. That changes its energy above the hull only where elemental Sn is a competing phase."], "structure": {"origin_choice": 2, "cell": {"a": 6.577, "b": 11.853, "c": 6.538}, "sites": [["Au", "4a", 0, 0.25, 0.25], ["Sn", "16i", 0.1647, 0.1194, 0.5852]], "relaxed_in": "r²SCAN", "starting_structure": "a measured one from the Crystallography Open Database"}, "values": {"replaces": "Sn", "heat_of_solution_from_its_element_eV": -0.01, "chemical_potential_of_the_replaced_atom_for_that_heat_from_its_element_eV": 0.0, "heat_of_solution_at_saturation_eV": 0.57, "change_of_volume_Å3_per_solute_atom": -8.9}, "ground_state": {"method": "r²SCAN", "program": "dft", "energy_above_hull_meV_per_atom": 85, "magnetic_order": "none"}, "notes_on_the_results": {"notes": ["Its heat of solution on Sn is −0.01 eV, counted from fcc Al (space group Fm-3m). By these energies the host lies above a mixture of other phases, and so can't grow in equilibrium. The conditions that those would set stand in for its growth, with a chemical potential, counted from the element at 0 K, of 0.00 eV for Sn. The heat would be 0.54 eV on Au. At saturation the heat on Sn is 0.57 eV, with chemical potentials, counted from the elements at 0 K, of −0.58 eV for Al and 0.00 eV for Sn, in equilibrium with elemental Sn, solid Au₂Sn₃ from our own calculations and solid AuAl₂ from the Materials Project. That heat depends on how stable solid Au₂Sn₃ really is, for which only a predicted structure was used. The higher the heat at saturation, the less dissolves. The host lies 85 meV per atom above its competing phases of other formulas, and is taken as level with them for the chemical potentials, which is a convention: setting them by the host and some of those phases could move a heat by many times that much.", "With the Al on Sn, relaxing moves the nearest atoms: 2 Au by 0.12 Å inwards on average; 6 Sn by 0.01 to 0.26 Å inwards. The Al ends 0.24 Å off the site, and as nearest neighbours has 2 Au at 2.65 Å and 7 Sn at 2.93 to 3.51 Å. By the cell's stress and the host's bulk modulus, each atom of Al would shrink the crystal by 8.9 Å³, or 35% of a mean atom's volume. This state has no moments, and no run started with one on the solute.", "On Au the Al would change the volume by +2.4 Å³, and has 8 Sn at 2.92 Å.", "No site between the atoms was calculated. Each cell was relaxed again after the Al had been pushed 0.3 Å off its place, so that no symmetry could hold it. That gained no more than 0.02 eV. A lower form may still have been missed. Zero-point motion and the entropy of vibrations are left out.", "The remaining notes are on the crystal's structure and ground state.", "The crystal's relaxation began in space group Aea2 with 10 atoms in the primitive cell, and ended within 0.03 Å of the higher symmetry of space group Ccce."]}, "run_times": {"this_property": ["Choice of a supercell: 2 s on 16 vCPUs (Intel Xeon).", "r²SCAN single point, 5 runs: from 13 s (10 atoms, 750 k-points) to 6.4 min (60 atoms, 5×5×5 k-mesh) on 16 vCPUs (AMD EPYC), summing to 10 min.", "r²SCAN relaxation in a fixed cell, 6 runs (60 atoms, 16 k-points): from 70 s (4 steps) to 2.4 min (5 steps) on 16 vCPUs (AMD EPYC), summing to 11 min.", "Together these used 5.7 vCPU-hours.", "Its runs, timed or not, include those on the perfect crystal, but not any shared ones behind its elements' energies and its competing phases."]}}